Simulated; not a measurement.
{"formula": "Sr2CaLaSe4", "space_group": "P2/m", "property": "Bader charges", "method": {"name": "r²SCAN+rVV10, with Bader's analysis of the density", "program": "our DFT code", "known_error": "In our tests on over 100 crystals, our DFT code's and VASP's mean charges of an element differed by 0.01 e in the median, and by about 0.3 e at most, in perchlorates, where our DFT code's match a calculation with all the electrons."}, "notes": ["A Bader charge is not an oxidation state: in a salt it's usually smaller, and in an alloy it also counts how the atoms share the space.", "Our own script averages the atoms' charges, and gives any maximum of the density on a bond between two like atoms of a non-metal or metalloid to those atoms.", "Electrons between the atoms, as in an electride, count as an atom's unless the density has a maximum there."], "values": {"mean_charges_e": {"Sr": 1.45, "Ca": 1.48, "La": 1.68, "Se": -1.51}, "mean_basin_volumes_Å3": {"Sr": 19.3, "Ca": 14.3, "La": 23.1, "Se": 38.0}}, "structure": {"cell": {"a": 7.479, "b": 4.305, "c": 7.51, "beta": 109.39}, "sites": [["Sr", "1a", 0, 0, 0], ["Sr", "1e", 0.5, 0.5, 0], ["Ca", "1f", 0, 0.5, 0.5], ["La", "1g", 0.5, 0, 0.5], ["Se", "2m", 0.2429, 0, 0.7388], ["Se", "2n", 0.2483, 0.5, 0.2572]], "relaxed_in": "r²SCAN+rVV10", "starting_structure": "a calculated one from the Alexandria database"}, "ground_state": {"method": "r²SCAN+rVV10", "program": "our DFT code", "energy_above_hull_meV_per_atom": 43, "magnetic_order": "none"}, "run_times": {"this_property": ["Our DFT code, r²SCAN+rVV10 single point with Bader charges (8 atoms, 384 k-points): 17 s on 16 vCPUs (AMD EPYC)."]}}